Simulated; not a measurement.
{"subject": "Diffusion of one W adatom on Cu(111) under 3% of biaxial tension", "series": ["Adatoms on Cu(111) under 3% of biaxial tension, in which the adatom changes", "W adatoms on Cu(111), under strain, in which the biaxial strain changes"], "substrate": "The cell has Cu₆₄ and one adatom, in 10.37 × 10.37 Å at 60°, and is 21.7 Å high. It was cut from the fcc crystal (a = 3.561 Å in r²SCAN+rVV10), with close-packed rows along x, and its lowest 32 atoms are held. The clean slab was relaxed in each semilocal method, also from one random shake, which found nothing lower by over 0.02 eV. No other reconstruction was tried, whatever the real face does.", "method": {"r²SCAN+rVV10": "Plane-wave PAW in the DFT code, with a cutoff of 450 eV (the middle of a smooth one), 3 × 3 k-points centred on Γ, Gaussian smearing of 0.15 eV extrapolated to zero, and a dipole correction. Spin is collinear, with a free moment. Each site and saddle is converged to 0.03 eV/Å on DFT's own forces, and each saddle's DFT curvature along its path is negative or nearly zero, unless a doubt says otherwise. Forces had an SCF tolerance of 1e-6 eV an atom, which is looser than the default. Each energy had the default, and the program's search for lower electronic states.", "PBEsol": "Converged in the same way at its own lattice constant (+0.1%), with a cutoff of 420 eV. r²SCAN+rVV10's points didn't give its barriers, so it had a search of its own, from those paths.", "RPBE": "Converged in the same way at its own lattice constant (+3.2%), with a cutoff of 420 eV. r²SCAN+rVV10's points didn't give its barriers, so it had a search of its own, from those paths.", "search": "The learned potential PET-MAD-S v1.6.0 and then PET-OMat-S v1.0.0, corrected to this case's 23 r²SCAN+rVV10 points, proposed the structures. From 6 unlike places it found 3 sites and traced 2 paths between sites, and 6 exchanges with one surface atom, of which DFT followed the lowest if it came within about 0.6 eV of the hops. Every energy here is DFT's, but which sites a saddle joins, and the stability of each point in other directions, rest on that corrected potential. An exchange that DFT didn't follow can still end far below the adatom's lowest site.", "left_out": "The energies have no zero-point or thermal part, and no spin–orbit coupling. The cell is neutral, and the surface has no defects but those named."}, "known_errors": ["No measurement on a strained, capped, alloyed or partly covered metal was compared. Against 87 measured barriers on flat faces, mostly of metals, r²SCAN+rVV10's median error is 26% (0.08 eV), more often too high than too low, which misses our mark of 20%. Between cases that share an adatom or a substrate and differ by over 0.1 eV, it has the right order in 169 of 186 pairs, with a mean error of 47% of the mean difference. The measurements have errors too, and those of different laboratories sometimes differ severalfold. On the 67 that all three have, the median errors are 25% in r²SCAN+rVV10, 26% in PBEsol and 19% in RPBE.", "Against 26 measured adsorption energies of metal atoms, nearly all on metals, r²SCAN+rVV10's median error is 26% (0.53 eV; always guessing the measured median gives 15%), and it binds too strongly in 21. That misses our mark of 10%.", "A harder search from other starts, begun on another potential, was made for 24 random cases of this sort. It changed none of 31 barriers by over 0.03 eV, and 2 more had a value in only one of the searches. Rearranged structures are only met by chance, and it met one over 0.1 eV below the usual search's lowest in 1 of those cases. In one its lowest site was 1.6 eV (20%) higher.", "In 15 random cases on flat metals, two more layers with a finer k-mesh and more vacuum changed barriers by a mean of 0.01 eV (2% of their mean size) and at most 0.03 eV, and adsorption energies by a mean of 0.04 eV (1% or less of their mean size) and at most 0.14 eV. In 1 case the larger cell gave no barrier. In one more the two cells' lowest sites were unlike structures, 2.8 eV apart.", "In 11 random cases on flat metals, a wider cell changed barriers by a mean of 0.01 eV (3% of their mean size) and at most 0.07 eV, and adsorption energies by a mean of 0.04 eV (1% of their mean size) and at most 0.11 eV. In one more the two cells' lowest sites were unlike structures, 1.1 eV apart."], "meanings": "An adsorption energy is from the clean slab and the free atom, and is negative where the atom binds. A barrier for hopping is the highest saddle on the lowest route that was found from the adatom's lowest site to a copy of it, less that site's energy. A structure counts as rearranged, and not as a site, if an atom of the slab has left its place, or if the adatom lies over 2 Å below where it would touch the slab from above (by covalent radii).", "energies_eV": {"barrier for hopping, in the easiest direction": {"r²SCAN+rVV10": 0.018, "PBEsol": 0.026, "RPBE": 0.02}, "adsorption energy": {"r²SCAN+rVV10": -3.146, "PBEsol": -3.639, "RPBE": -2.602}}, "agreement_between_methods": ["The barrier for hopping spans 0.008 eV among these 3 methods, or 38% of their mean size.", "The adsorption energy spans 1.037 eV among these 3 methods, or 33% of their mean size.", "They agree on the sign of each energy that more than one of them gives."], "rates_per_second": {"about": "At 25, 100, 250 and 400 °C, for crossing one copy of that saddle from the site that its barrier counts from, by transition-state theory with no tunnelling or recrossing. Every method takes r²SCAN+rVV10's prefactors, which treat the adatom alone, on a held slab, as a quantum harmonic oscillator. The prefactors haven't been checked against measurements, and an error of 0.1 eV in a barrier changes a rate 49-fold at 25 °C and 5.6-fold at 400 °C.", "hopping, in the easiest direction": {"prefactor": "1.5e12, 1.5e12, 1.5e12, 1.5e12 (from vibrations of 1.6, 1.7 and 3.3 THz at the site, and 1.9 and 3.3 THz across the saddle)", "note": "The barrier is under 3 kT from 25 °C in r²SCAN+rVV10, PBEsol and RPBE. The motion is then no longer by separate hops, and the rate is only a scale.", "r²SCAN+rVV10": "7.4e11, 8.5e11, 1.0e12, 1.1e12", "PBEsol": "5.4e11, 6.7e11, 8.4e11, 9.5e11", "RPBE": "6.9e11, 8.0e11, 9.6e11, 1.1e12", "fastest_over_slowest": "1.4, 1.3, 1.2, 1.1"}}, "routes_in_r²SCAN+rVV10": {"barrier for hopping, in the easiest direction": "Routes of this height span the whole plane. On the corrected potential one of them has 4 moves, of 0.7, 0.8, 0.8 and 0.7 Å, and advances by (2.6, 0.0) Å."}, "sites_and_saddles_in_r²SCAN+rVV10": {"lowest site": {"place": "an fcc hollow (above no atom of the second layer)", "nearest_neighbours_A": "3 Cu at 2.49", "height_over_the_clean_slab's_outermost_atom_A": 1.92, "most_displaced_atom_of_the_slab": "Cu, by 0.08 Å", "adatom's_Bader_charge_e": 0.25, "adatom's_Hirshfeld_moment_muB": 3.73, "cell's_moment_muB": 4.6, "change_in_the_work_function_eV": -0.49, "atoms_around_the_adatom_A": "W 0.00 0.00 0.00; Cu 1.35 -0.78 -1.94; Cu -1.37 -0.77 -1.93; Cu -0.01 1.58 -1.93; Cu -0.01 -2.95 -1.87; Cu 2.55 1.49 -1.87; Cu -2.58 1.49 -1.87; Cu -0.01 -1.48 -3.91; Cu 1.28 0.76 -3.91; Cu -1.31 0.76 -3.91"}, "saddle of the hop": {"energy_over_the_lowest_site_eV": 0.018, "place": "an hcp hollow (above an atom of the second layer)", "nearest_neighbours_A": "2 Cu at 2.47, 1 Cu at 2.52", "height_over_the_clean_slab's_outermost_atom_A": 1.9, "most_displaced_atom_of_the_slab": "Cu, by 0.12 Å", "adatom's_Bader_charge_e": 0.25, "adatom's_Hirshfeld_moment_muB": 3.7, "cell's_moment_muB": 4.6, "change_in_the_work_function_eV": -0.47, "adatom's_rough_share_of_the_motion_along_the_path": 0.74, "atoms_around_the_adatom_A": "W 0.00 0.00 0.00; Cu -1.40 0.65 -1.93; Cu 1.41 0.65 -1.92; Cu 0.01 -1.69 -1.88; Cu 0.01 2.80 -1.84; Cu -2.57 -1.63 -1.86; Cu 2.58 -1.63 -1.86; Cu 0.01 -0.14 -3.88"}, "other site 1": {"energy_over_the_lowest_site_eV": 0.005, "place": "a bridge", "nearest_neighbours_A": "2 Cu at 2.43, 1 Cu at 2.71, 1 Cu at 2.84", "height_over_the_clean_slab's_outermost_atom_A": 1.87, "most_displaced_atom_of_the_slab": "Cu, by 0.18 Å", "adatom's_Bader_charge_e": 0.25, "adatom's_Hirshfeld_moment_muB": 3.64, "cell's_moment_muB": 4.59, "change_in_the_work_function_eV": -0.46, "atoms_around_the_adatom_A": "W 0.00 0.00 0.00; Cu -1.47 -0.10 -1.94; Cu 1.47 -0.10 -1.94; Cu 0.00 2.04 -1.78; Cu 0.00 -2.23 -1.75; Cu 2.60 2.15 -1.85; Cu -2.60 2.15 -1.85; Cu 0.00 -0.84 -3.86; Cu 2.62 -2.36 -1.86; Cu -2.62 -2.36 -1.86"}}, "in_the_other_searches": {"PBEsol": {"lowest site": {"place": "a bridge", "nearest_neighbours_A": "2 Cu at 2.38, 1 Cu at 2.63, 1 Cu at 2.70", "size_of_the_adatom's_moment_muB": 2.92}, "saddle of the easiest hop": {"place": "an fcc hollow (above no atom of the second layer)", "nearest_neighbours_A": "2 Cu at 2.42, 1 Cu at 2.46", "size_of_the_adatom's_moment_muB": 3.11}}, "RPBE": {"lowest site": {"place": "a bridge", "nearest_neighbours_A": "2 Cu at 2.47, 2 Cu at 2.78", "size_of_the_adatom's_moment_muB": 3.44}, "saddle of the easiest hop": {"place": "an hcp hollow (above an atom of the second layer)", "nearest_neighbours_A": "2 Cu at 2.51, 1 Cu at 2.55", "size_of_the_adatom's_moment_muB": 3.53}}}, "clean_surface": {"work_function_eV": {"r²SCAN+rVV10": 4.8, "PBEsol": 4.82, "RPBE": 4.47}, "top_layer's_d_band_centre_from_the_Fermi_level_eV": {"r²SCAN+rVV10": {"Cu": -2.52}}}, "free_atom": {"moment_muB": {"r²SCAN+rVV10": 6.0, "PBEsol": 6.0, "RPBE": 6.0}, "note": "Each is that method's lowest state, while the real atom has 4 unpaired electrons (by ASE's table)."}, "run_times": ["r²SCAN+rVV10 relaxation of a bulk metal in the DFT code (1 atoms): 8 s on 8 vCPUs (AMD EPYC).", "r²SCAN+rVV10 relaxation of a clean slab (64 atoms): 256 s on 16 vCPUs (AMD EPYC).", "search for sites and paths on the learned potential PET-MAD-S v1.6.0 (65 atoms): 319 s on 8 vCPUs (AMD EPYC).", "r²SCAN+rVV10 single points that steer the search in the DFT code, 6 runs (65 atoms): 85 to 371 s each on 16 vCPUs (AMD EPYC, Intel Xeon, Intel Xeon 6975P-C, Intel Xeon Platinum 8488C).", "search for sites and paths on the learned potential PET-OMat-S v1.0.0, corrected to the DFT points so far, 9 runs (65 atoms): 74 to 323 s each on 8 vCPUs (AMD EPYC, Intel Xeon).", "r²SCAN+rVV10 points that settle a minimum, and its search for lower states, in the DFT code, 3 runs (65 atoms): 272 to 799 s each on 16 vCPUs (AMD EPYC, Intel Xeon).", "r²SCAN+rVV10 points that settle a saddle, and its search for lower states, in the DFT code, 2 runs (65 atoms): 1,149 to 2,191 s each on 16 vCPUs (Intel Xeon).", "r²SCAN+rVV10 single point of a clean slab, with the search for lower states, in the DFT code (64 atoms): 281 s on 16 vCPUs (AMD EPYC).", "r²SCAN+rVV10 states of a free atom in the DFT code (1 atoms): 31 s on 8 vCPUs (AMD EPYC).", "r²SCAN+rVV10 single points for the adatom's vibrations in the DFT code, 2 runs (65 atoms): 483 to 548 s each on 16 vCPUs (AMD EPYC, Intel Xeon).", "PBEsol relaxation of a bulk metal in the DFT code (1 atoms): 7 s on 8 vCPUs (AMD EPYC).", "PBEsol relaxation of a clean slab, 2 runs (64 atoms): 19 to 200 s each on 16 vCPUs (AMD EPYC).", "PBEsol single point of a clean slab, with the search for lower states, in the DFT code (64 atoms): 229 s on 16 vCPUs (AMD EPYC).", "PBEsol states of a free atom in the DFT code (1 atoms): 13 s on 8 vCPUs (AMD EPYC).", "PBEsol points that settle a saddle, and its search for lower states, in the DFT code, 2 runs (65 atoms): 275 to 569 s each on 16 vCPUs (AMD EPYC, Intel Xeon).", "PBEsol points that settle a minimum, and its search for lower states, in the DFT code, 3 runs (65 atoms): 239 to 320 s each on 16 vCPUs (AMD EPYC, Intel Xeon 6975P-C).", "PBEsol single points that steer the search in the DFT code, 3 runs (65 atoms): 69 to 155 s each on 16 vCPUs (AMD EPYC, AMD EPYC 9755, Intel Xeon 6975P-C).", "RPBE relaxation of a bulk metal in the DFT code (1 atoms): 6 s on 8 vCPUs (AMD EPYC).", "RPBE relaxation of a clean slab, 2 runs (64 atoms): 25 to 229 s each on 16 vCPUs (AMD EPYC).", "RPBE single point of a clean slab, with the search for lower states, in the DFT code (64 atoms): 277 s on 16 vCPUs (AMD EPYC).", "RPBE states of a free atom in the DFT code (1 atoms): 13 s on 8 vCPUs (AMD EPYC).", "RPBE points that settle a saddle, and its search for lower states, in the DFT code, 2 runs (65 atoms): 892 to 1,538 s each on 16 vCPUs (Intel Xeon).", "RPBE points that settle a minimum, and its search for lower states, in the DFT code, 3 runs (65 atoms): 186 to 873 s each on 16 vCPUs (AMD EPYC, Intel Xeon).", "RPBE single points that steer the search in the DFT code (65 atoms): 39 s on 16 vCPUs (AMD EPYC)."]}